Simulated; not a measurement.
{"formula": "C26H36N2O2", "space_group": "P-1", "property": "band gap under pressure", "method": {"name": "r²SCAN+rVV10, from cells of slightly less and more volume with the shape and atoms relaxed, at 0 K", "program": "dft", "known_error": "In our tests of r²SCAN on nine mostly stiff crystals without moments, the gap's dE/d ln V was on average 1.0 eV from the measured one and its dE/dP 7 meV per GPa, though a soft crystal's error per GPa can be many times that."}, "notes": ["Its molecules, chains or layers are only weakly bound to one another, so the modulus, and any slope per GPa, is rough.", "The remaining notes are on the crystal's structure and ground state.", "In a crystal of molecules, the gap in r²SCAN+rVV10 was typically 35 to 45% narrower than by G₀W₀ in our tests."], "caution": "Some of these results are doubtful; see the notes after them.", "structure": {"cell": {"a": 5.228, "b": 7.395, "c": 13.481, "alpha": 84.51, "beta": 82.65, "gamma": 84.83}, "sites": [["C", "2i", 0.0161, 0.265, 0.4689], ["C", "2i", 0.0227, 0.9336, 0.5461], ["C", "2i", 0.057, 0.9531, 0.2839], ["C", "2i", 0.1462, 0.4746, 0.7834], ["C", "2i", 0.226, 0.8715, 0.1097], ["C", "2i", 0.2566, 0.8597, 0.211], ["C", "2i", 0.2972, 0.2857, 0.425], ["C", "2i", 0.3213, 0.1783, 0.3334], ["C", "2i", 0.3591, 0.3482, 0.8216], ["C", "2i", 0.3563, 0.7914, 0.9324], ["C", "2i", 0.3965, 0.3306, 0.9229], ["C", "2i", 0.3969, 0.777, 0.0411], ["C", "2i", 0.4653, 0.7485, 0.2451], ["H", "2i", -0.0092, 0.5017, 0.8436], ["H", "2i", 0.0237, 0.7043, 0.4529], ["H", "2i", 0.0496, 0.9345, 0.7572], ["H", "2i", 0.0853, 0.1425, 0.6833], ["H", "2i", 0.0636, 0.4199, 0.7234], ["H", "2i", 0.0632, 0.9563, 0.0838], ["H", "2i", 0.1139, 0.6422, 0.5735], ["H", "2i", 0.2184, 0.9476, 0.564], ["H", "2i", 0.167, 0.7472, 0.9233], ["H", "2i", 0.2195, 0.6051, 0.7523], ["H", "2i", 0.2377, 0.2607, 0.2714], ["H", "2i", 0.2607, 0.4056, 0.9751], ["H", "2i", 0.343, 0.4269, 0.4064], ["H", "2i", 0.3645, 0.9316, 0.899], ["H", "2i", 0.3806, 0.832, 0.3743], ["H", "2i", 0.4269, 0.2236, 0.4784], ["H", "2i", 0.5029, 0.7059, 0.8895], ["H", "2i", 0.52, 0.1325, 0.3055], ["O", "2i", 0.5012, 0.2692, 0.6557], ["N", "2i", 0.1691, 0.0198, 0.3666]], "relaxed_in": "r²SCAN+rVV10", "starting_structure": "a measured one from the Crystallography Open Database"}, "values": {"gap_slope_with_pressure_meV_per_GPa": -76.3, "gap_slope_with_log_volume_eV": 0.92, "least_direct_gap_slope_with_log_volume_eV": 0.93, "hydrostatic_bulk_modulus_GPa": 12.1}, "ground_state": {"method": "r²SCAN+rVV10", "program": "dft", "energy_above_hull_meV_per_atom": 119, "band_gap_eV": 3.83, "magnetic_order": "none"}, "notes_on_the_results": {"notes": ["With 2% less and more volume (steps of 0.02 in ln V), and the shape and atoms relaxed, the pressure changes by +0.26 and −0.22 GPa, which is a bulk modulus of 12.1 GPa. Each 1% of volume changes a by 0.48%, b by 0.35% and c by 0.19%, and the angles too.", "The r²SCAN+rVV10 gap changes by −19 meV when squeezed and by +18 meV when stretched, so dE/d ln V is 0.92 eV and dE/dP is −76.3 meV per GPa.", "The least direct gap changes by −19 meV when squeezed and by +18 meV when stretched, so its dE/d ln V is 0.93 eV and its dE/dP is −77.2 meV per GPa.", "A slope of under 1 eV in the volume is within the method's error, so even its sign is unsure.", "The remaining notes are on the crystal's structure and ground state.", "Its volume ends 6% smaller than in the measured structure from which it began. The calculation leaves out thermal and zero-point expansion."]}, "run_times": {"this_property": ["r²SCAN+rVV10 relaxation in a fixed cell, 11 runs (66 atoms, 84 k-points): from 20 s (4 steps) to 2.6 min (8 steps) on 16 vCPUs, summing to 16 min.", "r²SCAN+rVV10 single point with band energies, 3 runs (66 atoms, bands at 37 k-points): from 7 s (20 k-points) to 23 s (24 k-points) on 16 vCPUs, summing to 50 s.", "Together these used 4.4 vCPU-hours."]}}